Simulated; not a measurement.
{"formula": "CaSc4Al5", "space_group": "P4/mmm", "property": "Bader charges", "method": {"name": "r²SCAN, with Bader's analysis of the density", "program": "our DFT code", "known_error": "In our tests on over 100 crystals, our DFT code's and VASP's mean charges of an element differed by 0.01 e in the median, and by about 0.3 e at most, in perchlorates, where our DFT code's match a calculation with all the electrons."}, "notes": ["A Bader charge is not an oxidation state: in a salt it's usually smaller, and in an alloy it also counts how the atoms share the space.", "Our own script averages the atoms' charges, and gives any maximum of the density on a bond between two like atoms of a non-metal or metalloid to those atoms.", "Electrons between the atoms, as in an electride, count as an atom's unless the density has a maximum there."], "values": {"mean_charges_e": {"Ca": 1.22, "Sc": 1.29, "Al": -1.28}, "mean_basin_volumes_Å3": {"Ca": 14.7, "Sc": 12.7, "Al": 27.4}}, "structure": {"cell": {"a": 3.411, "c": 17.405}, "sites": [["Ca", "1a", 0, 0, 0], ["Sc", "2g", 0, 0, 0.2137], ["Sc", "2g", 0, 0, 0.4049], ["Al", "1d", 0.5, 0.5, 0.5], ["Al", "2h", 0.5, 0.5, 0.1199], ["Al", "2h", 0.5, 0.5, 0.3094]], "relaxed_in": "r²SCAN", "starting_structure": "a calculated one from the Alexandria database"}, "ground_state": {"method": "r²SCAN", "program": "our DFT code", "energy_above_hull_meV_per_atom": 36, "magnetic_order": "none"}, "run_times": {"this_property": ["Our DFT code, r²SCAN single point with Bader charges (10 atoms, 400 k-points): 19 s on 4 vCPUs (AMD EPYC)."]}}